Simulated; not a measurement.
{"formula": "Ni7Si2Sb", "space_group": "I4/mmm", "property": "Mössbauer parameters", "of": {"nucleus": "121Sb"}, "method": {"name": "r²SCAN", "program": "dft", "known_error": "In our tests its isomer shifts missed 16 measured ones by 0.5 mm/s on average, and its quadrupole couplings missed 83 measured ones of various elements, three of them Sb's, by 10% in the median."}, "notes": ["The parameters are for atoms at rest. Velocities are for the γ ray of 37.13 keV. The coupling is eQVzz, for the ground level's tabulated quadrupole moment Q of −543 mb (Stone, IAEA, INDC(NDS)-0833, 2021).", "The isomer shift is against InSb, from the density at the nucleus by a straight line that is fitted to the measured shifts of 16 sites. In our tests that line put InSb itself at +0.47 mm/s, and not at zero. How well it ranks similar crystals hasn't been tested.", "Spin–orbit coupling is left out, which can move the gradients at and beside Sb. In our tests it moved some heavy elements' by next to nothing, and Bi's in Bi₂Se₃ by over half."], "values": {"sites": {"Sb": {"isomer_shift_mm_per_s": 3.45, "quadrupole_coupling_mm_per_s": 0.31, "Vzz_1e21_V_per_m2": -0.7, "asymmetry": 0, "Vzz_axis": "along c"}}}, "structure": {"cell": {"a": 3.697, "c": 17.974}, "sites": [["Ni", "2a", 0, 0, 0], ["Ni", "4d", 0, 0.5, 0.25], ["Ni", "8g", 0, 0.5, 0.1026], ["Si", "4e", 0, 0, 0.1749], ["Sb", "2b", 0, 0, 0.5]], "relaxed_in": "r²SCAN", "starting_structure": "a calculated one from the Alexandria database"}, "ground_state": {"method": "r²SCAN", "program": "dft", "energy_above_hull_meV_per_atom": 102, "magnetic_order": "none"}, "notes_on_the_results": {"notes": ["By Löwdin's projections, Sb's valence shell holds 1.58 s and 3.70 p electrons, of which the p orbital along the axis of Vzz holds 1.25 electrons, and the two across it 1.22 each on average. These counts move charge from anions to cations, so they compare only between sites with like neighbours, and to about 0.03 electron. In our tests an imbalance of under 0.2 electron followed the gradient poorly. In a few test crystals an s electron was worth about −19 mm/s of shift, and a p electron +1."]}, "run_times": {"this_property": ["r²SCAN single point with electric field gradients (10 atoms, 3,456 k-points): 27 s on 16 vCPUs (AMD EPYC).", "r²SCAN single point with electric field gradients (10 atoms, 1,600 k-points): 36 s on 4 vCPUs (Intel Xeon).", "r²SCAN single point (10 atoms, 800 k-points): 24 s on 4 vCPUs (AMD EPYC).", "Together these used 11 vCPU-minutes."]}}